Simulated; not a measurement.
{"formula": "C20H17F5N2O2", "space_group": "P1", "property": "refractive index and optical absorption", "method": {"name": "r²SCAN+rVV10 by independent particles, moved to HSE06's gap, without excitons, local fields, phonons or spin–orbit coupling", "program": "dft", "known_error": "In our tests on three crystals of molecules or rare-gas atoms the refractive index was 6 to 9% too high, partly because their relaxed cells are denser than the measured ones."}, "notes": ["Local fields, which are strong in a molecule or a molecular ion, would lower the index most along its bonds, and can halve the birefringence, though they hardly changed a carbonate's.", "The onsets rest on HSE06's gap, which is too narrow in such crystals, and leave out excitons, which lower a real edge and so take back much of that error, or reverse it. In our two tests, that gap lay 0.3 and 0.4 eV above the measured edge of absorption.", "The remaining notes are on the crystal's structure and ground state.", "In a crystal of molecules, the gap in r²SCAN+rVV10 was typically 35 to 45% narrower than by G₀W₀ in our tests."], "caution": "The crystal's structure or ground state is in some doubt; see the notes after the results.", "values": {"refractive_index_at_long_wavelengths": 1.68, "electronic_permittivity": 2.82, "refractive_index_at_589_nm": 1.71, "refractive_index_at_589_nm_by_polarisation": {"at 33° from c": 1.59, "at 22° from a": 1.76, "at 17° from b": 1.76}, "birefringence_at_long_wavelengths": 0.164, "birefringence_at_589_nm": 0.178, "abbe_number": 34, "onset_of_direct_absorption_at_1_per_μm_eV": 5.61, "onset_above_band_gap_eV": 0.28, "onset_of_direct_absorption_at_10_per_μm_eV": 5.85, "direct_absorption_at_589_nm_per_μm": 0, "efficiency_of_an_ideal_solar_cell_0.5_μm_thick_by_direct_absorption_percent": 0.0}, "structure": {"cell": {"a": 5.772, "b": 6.657, "c": 11.336, "alpha": 101.12, "beta": 88.68, "gamma": 92.41}, "sites": [["C", "1a", 0, 0, 0], ["C", "1a", -0.0228, 0.9258, 0.558], ["C", "1a", -0.0375, 0.213, 0.3251], ["C", "1a", 0.0273, 0.521, 0.733], ["C", "1a", 0.0449, 0.9149, 0.4241], ["C", "1a", 0.4943, 0.1184, 0.8187], ["C", "1a", 0.5358, 0.5054, 0.5225], ["C", "1a", 0.5758, 0.8218, 0.9184], ["C", "1a", 0.577, 0.1046, 0.6865], ["C", "1a", 0.5449, 0.0433, 0.2387], ["C", "1a", 0.6451, 0.0115, 0.8914], ["C", "1a", 0.6221, 0.2286, 0.211], ["C", "1a", 0.7149, 0.7231, 0.9864], ["C", "1a", 0.6791, -0.0548, 0.3084], ["C", "1a", 0.7479, 0.8167, 0.5726], ["C", "1a", 0.8107, 0.2107, 0.6768], ["C", "1a", 0.8592, 0.0994, 0.9336], ["C", "1a", 0.8353, 0.3121, 0.2529], ["C", "1a", 0.9283, 0.8113, 0.0268], ["C", "1a", 0.8916, 0.0263, 0.3548], ["H", "1a", 0.0374, 0.7344, 0.0792], ["H", "1a", -0.0089, 0.6767, 0.7773], ["H", "1a", 0.049, 0.7542, 0.3801], ["H", "1a", 0.085, 0.5145, 0.6403], ["H", "1a", 0.113, 0.8433, 0.5929], ["H", "1a", 0.1652, 0.0707, 0.0317], ["H", "1a", 0.1598, 0.4581, 0.7814], ["H", "1a", 0.2207, 0.981, 0.4232], ["H", "1a", 0.3182, 0.0511, 0.8151], ["H", "1a", 0.4055, 0.5701, 0.4743], ["H", "1a", 0.4098, 0.7523, 0.8866], ["H", "1a", 0.4484, 0.1864, 0.646], ["H", "1a", 0.478, 0.5113, 0.6151], ["H", "1a", 0.4855, 0.2807, 0.8598], ["H", "1a", 0.5695, 0.3492, 0.4781], ["H", "1a", 0.6569, 0.577, 1.0078], ["H", "1a", 0.9144, 0.2486, 0.9154], ["O", "1a", 0.7518, 0.6181, 0.5198], ["O", "1a", 0.8125, 0.406, 0.7362], ["N", "1a", -0.0096, 0.1361, 0.6214], ["N", "1a", 0.5667, 0.8926, 0.6255], ["F", "1a", -0.0799, 0.4836, 0.2209], ["F", "1a", 0.1674, 0.3009, 0.3626], ["F", "1a", 0.3435, -0.0432, 0.1964], ["F", "1a", 0.4947, 0.3229, 0.1435], ["F", "1a", 0.5976, 0.7624, 0.3266]], "relaxed_in": "r²SCAN+rVV10", "starting_structure": "a measured one from the Crystallography Open Database"}, "ground_state": {"method": "r²SCAN+rVV10", "program": "dft", "energy_above_hull_meV_per_atom": 336, "magnetic_order": "none"}, "notes_on_the_results": {"notes": ["Every transition is moved up by 1.18 eV, which makes the least direct gap 5.34 eV, as in HSE06. That is also its band gap, to within 0.02 eV.", "The transition across r²SCAN+rVV10's least direct gap, at Γ, is forbidden or nearly so: its Kane energy 2|p|²/m is under 0.01 eV. The first transition at that point whose mean Kane energy is 1 eV or more lies 0.81 eV higher.", "Some polarisation reaches 1 per μm at 5.54 eV, and at 5.85 eV all of them do, a spread of 0.31 eV. The first polarisation lies at 29° from c and the last at 45° from a, 51° apart.", "Up to 12 eV, the mean ε₂, smoothed by 0.1 eV, has peaks of 5.7 at 6.4 eV and 0.65 at 8.3 eV.", "The remaining notes are on the crystal's structure and ground state.", "The crystal's relaxation moved far from the starting structure.", "Its volume ends 12% smaller and its cell's b ends 11% shorter than in the measured structure from which it began. The calculation leaves out thermal and zero-point expansion."]}, "run_times": {"this_property": ["HSE06 single point with band energies (46 atoms, 18 k-points, bands at 8 k-points): 42 s on 16 vCPUs (AMD EPYC).", "r²SCAN+rVV10 single point with independent-particle optics (46 atoms, 50 k-points, 184 bands, k·p interpolation between the k-points): 58 s on 16 vCPUs (AMD EPYC).", "r²SCAN+rVV10 single point with independent-particle optics (46 atoms, 50 k-points, 1 k-point for the optics, 68 empty bands): 42 s on 16 vCPUs (AMD EPYC).", "Together these used 38 vCPU-minutes."]}}